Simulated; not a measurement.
{"formula": "Ag3SbS4", "space_group": "I-42m", "property": "Seebeck coefficient against doping and temperature", "of": {"carriers": "holes"}, "method": {"name": "Boltzmann equation at a constant relaxation time, on r²SCAN's bands with spin–orbit coupling", "program": "The DFT code and BoltzTraP2 26.3.1", "known_error": "In our tests on 18 doped crystals with gaps under 1 eV in r²SCAN, it missed 76 measured coefficients by 24 μV/K in the median, and nine in ten by under 100."}, "notes": ["BoltzTraP2 interpolated the bands from 193 k-points that symmetry leaves distinct, and misses further points near the edges by about 2 meV.", "The undoped values hang on the gap, and the coefficient above all on the assumption that electrons and holes have the same relaxation time. At 300 K they hold only for a perfect crystal, since a real one's defects can outnumber so few carriers. At 300 K the coefficient can be tens of μV/K off, since the sums count no state over 18 kT from the Fermi level.", "Each mass is that of one parabolic band with as many holes and the same conductivity or Seebeck coefficient. Those are of the holes alone, and count the undoped crystal's own among them.", "The values without an axis are for grains of all orientations side by side.", "While one sign of carrier conducts, the coefficient depends on how the relaxation time changes with energy, and not on its length. The second set of values has scattering in proportion to the density of states, which in doped crystals missed measurements by more, nearly always falling short, and sometimes had the wrong sign.", "Doping only moves the Fermi level in the static crystal's bands, which is crude at 10²¹ per cm³. Phonon drag and polarons are left out, and whether the crystal can be so doped or so heated isn't calculated.", "The remaining notes are on the crystal's structure and ground state.", "r²SCAN puts Cu's and Ag's filled d levels too high, so such a compound's gap is typically 0.6 to 1.1 eV too narrow, and can close."], "caution": "Some of these results are doubtful; see the notes after them.", "structure": {"cell": {"a": 5.813, "c": 11.484}, "sites": [["Ag", "2a", 0, 0, 0], ["Ag", "4d", 0, 0.5, 0.25], ["Sb", "2b", 0, 0, 0.5], ["S", "8i", 0.2356, 0.2356, 0.3796]], "relaxed_in": "r²SCAN", "starting_structure": "a calculated one from the Open Quantum Materials Database"}, "values": {"net_doping_per_cm3": [1e+18, 1e+19, 1e+20, 1e+21], "seebeck_coefficient_microvolt_per_K": {"300 K": [623, 428, 250, 103], "600 K": [218, 533, 348, 166], "900 K": [-143, 178, 386, 202]}, "seebeck_coefficient_with_scattering_by_density_of_states_microvolt_per_K": {"300 K": [430, 244, 118, 47], "600 K": [-426, -26, 226, 95], "900 K": [-220, -289, -72, 134]}, "seebeck_coefficient_by_axis_microvolt_per_K": {"a": {"300 K": [619, 425, 250, 109], "600 K": [207, 538, 353, 172], "900 K": [-144, 176, 389, 205]}, "c": {"300 K": [628, 433, 250, 92], "600 K": [238, 526, 339, 156], "900 K": [-139, 182, 379, 196]}}, "conductivity_over_relaxation_time_1e18_per_ohm_m_s": {"300 K": [0.026, 0.26, 2.5, 24], "600 K": [0.044, 0.23, 2.3, 21], "900 K": [0.47, 0.37, 1.9, 18]}, "conductivity_over_relaxation_time_by_axis_1e18_per_ohm_m_s": {"a": {"300 K": [0.025, 0.25, 2.4, 23], "600 K": [0.043, 0.22, 2.2, 21], "900 K": [0.48, 0.37, 1.9, 18]}, "c": {"300 K": [0.028, 0.28, 2.8, 26], "600 K": [0.045, 0.25, 2.4, 22], "900 K": [0.47, 0.38, 2.0, 18]}}, "undoped_seebeck_coefficient_microvolt_per_K": {"300 K": -585, "600 K": -262, "900 K": -166}, "undoped_seebeck_coefficient_with_scattering_by_density_of_states_microvolt_per_K": {"300 K": -752, "600 K": -344, "900 K": -210}, "undoped_seebeck_coefficient_by_axis_microvolt_per_K": {"a": {"300 K": -599, "600 K": -267, "900 K": -167}, "c": {"300 K": -557, "600 K": -253, "900 K": -164}}, "undoped_conductivity_over_relaxation_time_1e18_per_ohm_m_s": {"300 K": 0.00021, "600 K": 0.064, "900 K": 0.52}, "undoped_conductivity_over_relaxation_time_by_axis_1e18_per_ohm_m_s": {"a": {"300 K": 0.00021, "600 K": 0.065, "900 K": 0.52}, "c": {"300 K": 0.0002, "600 K": 0.063, "900 K": 0.51}}, "undoped_carriers_of_each_sign_per_cm3": {"300 K": 910000000000000.0, "600 K": 3.4e+17, "900 K": 3.6e+18}, "fermi_level_below_the_valence_band_top_eV": {"300 K": [-0.09, -0.03, 0.03, 0.14], "600 K": [-0.27, -0.16, -0.04, 0.11], "900 K": [-0.39, -0.31, -0.14, 0.06]}, "conductivity_mass_in_electron_masses": {"300 K": [1.1, 1.1, 1.1, 1.2], "600 K": [1.2, 1.2, 1.2, 1.3], "900 K": [1.5, 1.5, 1.5, 1.6]}, "seebeck_mass_in_electron_masses": {"300 K": [2.7, 2.8, 3.2, 3.7], "600 K": [3.4, 3.4, 3.5, 3.6], "900 K": [3.3, 3.3, 3.3, 3.3]}, "highest_power_factor_over_relaxation_time_1e10_W_per_m_K2_s": {"300 K": 26, "600 K": 59, "900 K": 73}, "doping_at_that_power_factor_per_cm3": {"300 K": 8e+20, "600 K": 1e+21, "900 K": 1e+21}, "seebeck_coefficient_at_that_power_factor_microvolt_per_K": {"300 K": 113, "600 K": 166, "900 K": 202}, "gap_of_these_bands_eV": 0.46}, "ground_state": {"method": "r²SCAN", "program": "dft", "energy_above_hull_meV_per_atom": 14, "magnetic_order": "none"}, "notes_on_the_results": {"notes": ["The undoped crystal's own electrons and holes change the coefficient by 10 μV/K or more up to 10¹⁹ per cm³ at 600 K and up to 10¹⁹ at 900 K, and the second set's often at heavier doping and lower temperature too. Those values, of which some even have their sign reversed, hang on the gap, and on giving electrons and holes the same relaxation time. r²SCAN usually makes a gap too narrow. HSE06 gives these bands a gap of 1.16 eV.", "The bands have a gap of 0.46 eV, against a gap of 0.50 eV without spin–orbit coupling.", "Within 0.3 eV of their top, the valence bands have maxima at Γ (one valley), at Γ (one valley, 0.06 eV lower), at Γ (one valley, 0.10 eV lower) and at the zone-boundary point k = (0.5, 0.5, 0) (one valley, 0.20 eV lower). Here k is in the reciprocal axes of the conventional cell. Valleys with a barrier of under 15 meV between them count as one.", "The highest power factor is sought among the dopings of 10¹⁷ to 10²¹ per cm³ that give the coefficient the carriers' own sign, and leave the Fermi level within 0.5 eV of the gap. At 600 and 900 K it is still rising at one of those limits."]}, "run_times": {"this_property": ["r²SCAN+SOC single point with band energies, 3 runs (8 atoms, 5×5×5 k-mesh): from 18 s (bands at 27 k-points) to 29 s (bands at 85 k-points) on 16 vCPUs (AMD EPYC), summing to 74 s.", "r²SCAN+SOC single point with band energies (8 atoms, 5×5×5 k-mesh, bands at 3 k-points): 30 s on 4 vCPUs (AMD EPYC).", "BoltzTraP2, band interpolation and Boltzmann transport (8 atoms, 12 bands, 193 irreducible k-points): 9 s on 4 vCPUs (Intel Xeon).", "BoltzTraP2, band interpolation and search for valleys (8 atoms, 12 bands, 193 irreducible k-points): 9 s on 4 vCPUs (Intel Xeon).", "Together these used 23 vCPU-minutes."]}}